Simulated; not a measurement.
{"material": "amorphous P₁₃Te₇₆Se₁₁", "nominal_atomic_percent": {"P": 13.0, "Se": 11.0, "Te": 76.0}, "how_its_cells_were_made": "A learned potential (a NEP) cooled 6 melts of about 100 atoms (starting temperature 1200 K) at 0.7 to 2.1 K/ps, under 0.3 GPa, and another, PET-MAD, annealed them. VASP, in r²SCAN+rVV10 without spin, then relaxed each glass's atoms and volume at 0 K. The melts were cooled under a load, which was chosen to bring six trial glasses near their measured densities. So fast a quench leaves more disorder than a real glass has, and the composition may really crystallise or unmix.", "cell": "Number 5 of 6. One cell's values scatter about the glass's.", "atoms_in_the_cell": {"P": 12, "Se": 11, "Te": 74}, "structure": {"method": "A learned potential's quench, last relaxed in r²SCAN+rVV10 by our DFT code.", "cubic_cell_side_angstrom": 14.88, "positions_angstrom": {"P": [[2.36, 10.54, 2.01], [11.8, 13.97, 0.47], [3.63, 8.65, 0.02], [2.81, 7.21, 8.9], [11.56, 11.89, 1.35], [6.12, 10.73, 13.48], [0.74, 6.88, 9.69], [4.89, 11.89, 0.05], [1.82, 9.98, 14.79], [11.93, 12.74, 3.43], [4.5, 10.17, 1.41], [9.69, 14.57, 0.91]], "Se": [[7.49, 9.66, 0.12], [8.45, 13.3, 14.43], [7.91, 6.59, 12.96], [1.33, 4.98, 10.81], [13.78, 11.47, 3.86], [9.54, 1.83, 0.15], [9.11, 14.29, 2.96], [2.78, 9.16, 7.75], [4.79, 8.95, 12.96], [2.95, 5.53, 7.4], [12.76, 14.69, 2.41]], "Te": [[10.52, 3.7, 6.9], [0.42, 13.97, 11.0], [11.74, 9.03, 11.82], [7.92, 1.36, 11.51], [10.18, 3.62, 10.49], [2.86, 1.56, 6.66], [6.97, 6.96, 3.11], [6.26, 5.58, 14.65], [12.28, 5.34, 9.45], [8.09, 9.94, 9.79], [13.74, 2.98, 8.91], [13.1, 8.63, 7.73], [0.97, 8.5, 11.62], [13.85, 11.34, 0.4], [5.86, 0.91, 9.74], [10.58, 11.89, 7.23], [13.61, 5.64, 13.28], [5.51, 0.55, 6.26], [6.33, 2.75, 2.72], [3.6, 4.95, 1.74], [3.91, 0.49, 12.3], [8.1, 11.64, 1.77], [13.53, 8.52, 0.28], [5.3, 11.84, 4.18], [11.24, 14.75, 7.74], [0.94, 1.96, 2.89], [4.97, 6.61, 5.11], [1.97, 1.3, 10.49], [9.7, 7.49, 10.05], [5.61, 14.68, 3.63], [13.91, 7.79, 2.98], [13.99, 10.42, 10.75], [3.35, 12.22, 6.09], [4.16, 11.54, 10.36], [10.09, 5.34, 13.46], [10.34, 11.21, 12.98], [6.88, 3.37, 5.64], [12.44, 3.92, 4.85], [11.25, 13.11, 11.19], [5.55, 3.26, 13.18], [5.69, 5.48, 10.54], [5.95, 11.61, 8.14], [1.63, 12.1, 9.31], [6.51, 8.71, 7.91], [10.55, 8.77, 6.64], [10.87, 8.78, 3.73], [9.22, 3.14, 2.39], [8.82, 5.35, 4.84], [1.75, 13.87, 4.43], [13.63, 14.76, 6.16], [14.69, 7.14, 6.01], [10.13, 6.07, 1.26], [14.47, 4.39, 2.42], [3.04, 5.88, 12.5], [12.8, 3.25, 14.27], [7.78, 5.9, 8.62], [11.89, 1.92, 11.83], [8.98, 1.39, 6.34], [1.52, 9.31, 5.45], [5.78, 1.26, 0.23], [2.18, 13.06, 1.8], [8.07, 9.55, 4.15], [4.46, 3.66, 8.84], [8.85, 13.87, 10.09], [2.44, 1.25, 14.69], [1.27, 5.32, 0.09], [3.09, 3.13, 4.22], [14.66, 0.83, 14.08], [2.82, 7.13, 3.44], [8.23, 12.25, 5.82], [10.7, 8.76, 0.59], [14.77, 3.62, 6.48], [2.73, 12.01, 13.59], [13.91, 12.04, 6.39]]}}, "density": {"method": "The volume that VASP's r²SCAN+rVV10 gave after the learned potential's quench.", "known_error": "It was about 4% under the measured density in 32 chalcogenide glasses and films.", "g_per_cm3": 5.38}, "thermal_conductivity": {"method": "Calculated by the harmonic theory of Allen and Feldman, in r²SCAN+rVV10 without spin, by our plane-wave PAW DFT code. That relaxed the cell's atoms again at its volume, to 0.003 eV/Å, and found its force constants by perturbation theory, at 300 eV and Γ. They were interpolated to 4×4×4 wavevectors. The long-ranged forces of the Born charges are left out in this cell, where the filled and empty levels at that k-point, which may be a defect's, lie within 0.5 eV, and the levels there are smeared by 0.05 eV. A mode's diffusivity sums its couplings to the others by the heat flux, and we gave that sum's delta function a Gaussian's standard deviation of 0.29 meV, which is four spacings of the lower half of the modes. The modes have Bose–Einstein statistics, and the structure is frozen at every temperature. Anharmonicity, the long free paths of sound waves, any electrons' heat and a film's interfaces are left out.", "known_error": "It usually reads low, and it failed its check on changes. For about 35 chalcogenide glasses and films at room temperature, it gave a median of about 0.75 of the measured value, and 0.6 to 1.15 for eight in ten. Most bulk selenides read about 0.7, as did Ge₂Sb₂Te₅, the best-measured film, while one laboratory's films and two Te-rich glasses mostly read high. It followed the changes among bulk Ge–Ga–Se glasses, but among like tellurides it did worse than assuming none. Other temperatures are unchecked, and many such glasses soften or crystallise below 600 K.", "cautions": ["Some of these results are doubtful; see the notes after them."], "at_300_k_w_per_m_k": 0.141, "along_x_y_and_z_at_300_k_w_per_m_k": [0.158, 0.128, 0.136], "by_temperature_w_per_m_k": {"100 K": 0.134, "150 K": 0.138, "200 K": 0.14, "250 K": 0.14, "300 K": 0.141, "400 K": 0.141, "500 K": 0.141, "600 K": 0.141}, "notes_on_the_results": {"cautions": ["In this cell, some interpolated modes away from Γ are imaginary, and are left out."]}}, "notes_on_the_results": {"remarks": ["1 of the 6 melts showed Bragg peaks at first, and ended amorphous only when cooled again, faster."]}, "run_times": ["r²SCAN+rVV10 relaxation, perturbation theory and Allen–Feldman sums in our DFT code (97 atoms): 1,256 s on 16 vCPUs (AMD EPYC)."]}